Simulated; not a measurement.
{"formula": "CuAsF5", "space_group": "C2/c", "property": "relaxed structure and formation energy", "method": {"name": "r²SCAN+U+rVV10 (U = 3 eV on Cu)", "program": "dft", "known_error": "On oxides, oxysalts and halides of mono- and divalent Cu in our tests, each left out of the fit of its elements' energies, it missed measured formation enthalpies by 0.02 eV per atom on average. Its competing phases and elements may have used any of our builds. Put on one zero, their energies agreed within 0.13 meV per atom in nine of ten, but about one magnetic run in fifty ended in another state."}, "notes": ["The hull is built from a list of measured and predicted phases of these elements, in the same method. Most of those were relaxed by a learned potential and then loosely by DFT, which in a few left the potential's cell as it was.", "The energies of the metals with a U, and of O₂, F₂ and Cl₂, each have a shift that is fitted to measured formation enthalpies.", "A label such as F1 counts that element's sites, in the structure's order.", "The formation energy is relative to Cu's fitted energy, grey As and F₂'s fitted energy.", "Our list of phases has no other structure of this formula, so none was compared.", "In our tests on five chlorides and bromides, the gap in r²SCAN with a U was up to 1.5 eV too narrow. We have tested no fluoride, whose gap may be several eV too narrow.", "r²SCAN+U+rVV10 can choose the wrong magnetic order, or give one to a crystal that really has none."], "caution": "Some of these results are doubtful; see the notes after them.", "structure": {"cell": {"a": 6.721, "b": 7.648, "c": 7.16, "beta": 100.68}, "sites": [["Cu", "4a", 0, 0, 0], ["As", "4e", 0, 0.4387, 0.25], ["F", "4e", 0, 0.9278, 0.25], ["F", "8f", 0.1186, 0.2769, 0.1364], ["F", "8f", 0.2232, 0.421, 0.475]], "relaxed_in": "r²SCAN+U+rVV10 (U = 3 eV on Cu)", "before_relaxation": {"source": "a calculated one from the Alexandria database", "space_group": "C2/c", "cell": {"a": 6.956, "b": 8.398, "c": 7.214, "beta": 101.66}, "sites": [["Cu", "4a", 0, 0, 0], ["As", "4e", 0, 0.4278, 0.25], ["F", "4e", 0, 0.9284, 0.25], ["F", "8f", 0.1104, 0.2802, 0.129], ["F", "8f", 0.2307, 0.424, 0.4745]]}}, "values": {"formation_energy_eV_per_atom": -2.044, "energy_above_hull_meV_per_atom": 61, "band_gap_eV": 3.02, "gap_is_direct": false, "least_direct_gap_eV": 3.09, "density_g_per_cm3": 4.29, "volume_Å3_per_atom": 12.92, "magnetic_order": "antiferromagnetic", "kind_of_order_is_decided_in_this_method": true, "net_moment_μB_per_formula_unit": 0.0, "dimensions_of_bonding": 3, "is_polar": false, "nearest_neighbours_Å": {"As–F": 1.75, "Cu–F": 1.87}, "neighbours": {"Cu": "6 F (2 at 1.87, 2 at 1.93 and 2 at 2.41 Å) [CuF₆ octahedron, uneven bonds, angles 86 to 94°]", "As": "4 F (2 at 1.75 and 2 at 1.99 Å, the nearest two 90° apart)", "F1": "2 Cu at 1.87 Å (146° apart)", "F2": "1 As at 1.75 Å and 1 Cu at 2.41 Å (As–F–Cu 132°)", "F3": "1 Cu at 1.93 Å and 1 As at 1.99 Å (Cu–F–As 128°)"}, "shortest_distances_of_other_pairs_Å": {"Cu–Cu": 3.58}, "lowest_mixture_of_other_formulas": [{"formula": "AsF3", "space_group": "Pna2_1", "share_of_atoms": 0.571, "formation_energy_eV_per_atom": -2.274, "structure_is_from": "the Materials Project"}, {"formula": "CuF2", "space_group": "P2_1/c", "share_of_atoms": 0.429, "formation_energy_eV_per_atom": -1.88, "structure_is_from": "the Materials Project"}], "energy_above_that_mixture_meV_per_atom": 61}, "notes_on_the_results": {"notes": ["DFT reaches this structure both by itself and after a learned potential has taken the relaxation's first steps. No distortion of lower symmetry was looked for, except any that an order of spins or orbitals brings, so the crystal may be unstable against one.", "Through its 6 F, Cu shares corners with 2 Cu (Cu–F–Cu 146°) and 4 As. Through its 4 F, As shares corners with 4 Cu.", "Occupations of the d shells' natural orbitals, out of 1 for each spin, with U = 3 eV on Cu: Cu, majority 1.00, 0.99 × 3, 0.98 and minority 1.00 × 2, 0.99 × 2, 0.22.", "The electrons with a U may settle in several states, and this is the lowest that a search found in this cell.", "The band gap is indirect, from the zone-boundary point k = (0, 1, 0) to Γ. The least direct gap lies at the zone-boundary point k = (0, 1, 0). Here k is in the reciprocal axes of the conventional cell."]}, "run_times": {"relaxation_and_ground_state": ["The learned potential PET-MAD, first guess at the structure, which DFT may not use (14 atoms): 15 s on 4 vCPUs (Intel Xeon).", "r²SCAN+U+rVV10 single point, 10 runs (14 atoms): from 9 s (60 k-points, light settings) to 20 s (72 k-points, spin-polarised, light settings) on 4 vCPUs (AMD EPYC), summing to 2.6 min.", "r²SCAN+U+rVV10 single point, 13 runs (spin-polarised, light settings): from 10 s (14 atoms, 60 k-points) to 20 s (28 atoms, 64 k-points) on 16 vCPUs (AMD EPYC), summing to 3.0 min.", "r²SCAN+U+rVV10 search for the lowest filling of the orbitals, 3 runs (14 atoms, spin-polarised, light settings): from 17 s to 51 s (both of those: 16 k-points) on 4 vCPUs (AMD EPYC), summing to 2.0 min.", "r²SCAN+U+rVV10 relaxation, 8 runs (spin-polarised): from 7 s (14 atoms, 36 k-points, 2 steps) to 54 s (14 atoms, 240 k-points, 7 steps) on 16 vCPUs (AMD EPYC), summing to 2.9 min.", "r²SCAN+U+rVV10 single point with band energies, 2 runs (14 atoms, 240 k-points, spin-polarised): 22 s (bands at 14 k-points) and 31 s (bands at 178 k-points) on 16 vCPUs (AMD EPYC).", "Together these used 2.1 vCPU-hours."]}}